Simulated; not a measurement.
{"formula": "Zn2Mo3O8", "space_group": "P6_3mc", "property": "surface energy and band edges", "of": {"face": "(0 0 0 1)", "terminations": ["Zn, with O at 0.55 Å beneath it as cut", "Zn, with 3 O at 1.16 Å beneath it as cut"]}, "method": {"name": "r²SCAN+U (U = 2.7 eV on Mo) on a slab", "program": "dft"}, "notes": ["The cut breaks 13.9 Zn–O (1.94 to 2.16 Å) bonds per nm², for the two new faces together.", "The slab's two sides differ, so its energy and stress are their means, and any pair of numbers is in the order of the terminations.", "With a U, the d or f electrons at a face may have several states, and no other was sought.", "The slab is bare and stoichiometric. A learned potential (PET-OMat) chose its cut.", "The remaining notes are on the crystal's structure and ground state.", "In our tests on oxides, the gap in r²SCAN with a U missed measured ones by 0.5 eV on average, and was about as often too wide as too narrow.", "A U works against bonds between atoms of Mo or W, and favours moments in their place: in our tests with r²SCAN, it removed the pairs of MoO₂'s measured structure, and took the real La₂Mo₂O₇ from 9 to 67 meV per atom above the hull. This crystal has such bonds, so its energy above the hull is probably too high."], "caution": "Some of these results are doubtful; see the notes after them.", "values": {"mean_surface_energy_J_per_m2": null, "ionisation_energy_eV": null, "electron_affinity_eV": null}, "structure": {"cell": {"a": 5.773, "c": 9.91}, "sites": [["Zn", "2b", "1/3", "2/3", 0], ["Zn", "2b", "1/3", "2/3", 0.4318], ["Mo", "6c", 0.1454, 0.8546, 0.6982], ["O", "2a", 0, 0, 0.0554], ["O", "2b", "1/3", "2/3", 0.8039], ["O", "6c", 0.1669, 0.8331, 0.3146], ["O", "6c", 0.4882, 0.5118, 0.5831]], "relaxed_in": "r²SCAN+U (U = 2.7 eV on Mo)", "starting_structure": "a measured one from the Crystallography Open Database", "slab": {"atoms": 78, "thickness_A": 29.7, "surface_cell": {"a": 5.77, "b": 5.77, "gamma": 120.0}}}, "ground_state": {"method": "r²SCAN+U", "program": "dft", "energy_above_hull_meV_per_atom": 94, "magnetic_order": "none"}, "notes_on_the_results": {"notes": ["As cut, the slab has an electric field inside, from a polar cut or from charge that passes between its sides, and it wasn't relaxed. Another termination of this face needn't have one. Such a field tilts a slab's levels, and makes its energy depend on its thickness. So its figures are unreliable, and none is given as a value."], "on_the_method": {"known_error": "None applies, since it gives no value."}}, "run_times": {"this_property": ["The learned potential PET-OMat, first guess at the structure, which DFT may not use (26 atoms): 9 s on 4 vCPUs (Intel Xeon).", "The learned potential PET-OMat, screening and relaxations of candidate slabs, 4 runs: from 2.2 min (at most 128 atoms, 1 face) to 7.8 min (at most 200 atoms, 7 faces) on 16 vCPUs, summing to 19 min.", "r²SCAN+U single point, 10 runs (cell with vacuum): from 25 s (78 atoms, 6 k-points) to 2.5 min (156 atoms, 9 k-points) on 16 vCPUs (AMD EPYC), summing to 12 min.", "r²SCAN+U single point, 4 runs: from 14 s (26 atoms, 48 k-points) to 2.8 min (78 atoms, 15 k-points, cell with vacuum) on 4 vCPUs, summing to 3.8 min.", "r²SCAN+U single point (26 atoms, 700 k-points): 3 s on one H100 GPU.", "r²SCAN+U relaxation in a fixed cell, 6 runs (cell with vacuum): from 59 s (78 atoms, 6 k-points, 8 steps) to 4.1 min (130 atoms, 12 k-points, 8 steps) on 16 vCPUs, summing to 15 min.", "r²SCAN+U single point with band energies, 3 runs (cell with vacuum): from 3.4 min to 4.5 min (both of those: 130 atoms, 15 k-points, bands at 18 k-points) on 16 vCPUs (AMD EPYC), summing to 12 min.", "r²SCAN+U single point with band energies (26 atoms, 48 k-points, bands at 1 k-point): 11 s on 4 vCPUs (AMD EPYC).", "HSE06 single point with band energies (26 atoms, 48 k-points, bands at 1 k-point): 48 s on 16 vCPUs (AMD EPYC).", "HSE06 single point, 2 runs (78 atoms, 6 k-points, cell with vacuum): 72 to 78 min each on 16 vCPUs (AMD EPYC).", "HSE06 single point (104 atoms, 4 k-points, cell with vacuum): 57 min on 32 vCPUs (AMD EPYC).", "Together these used 86 vCPU-hours and 3 s of an H100.", "These runs were for 4 cuts of its faces together."]}}